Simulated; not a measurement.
{"material": "amorphous Sb₆Te₇₀Se₂₄", "family": "selector and phase-change alloys", "design": {"base": "Te", "second": "Se", "second_percent": 24, "third": "Sb", "third_percent": 6, "fourth": null, "fourth_percent": 0}, "nominal_atomic_percent": {"Sb": 6.0, "Se": 24.0, "Te": 70.0}, "method": "One cell of this glass. A learned potential (a NEP) made a melt of about 100 atoms at 1400 K. The DFT code then cooled it on r²SCAN+rVV10's own forces, from 1200 to 300 K at 14 K/ps under 0.3 GPa, at Γ, with large-core PAW datasets, a cutoff of 300 eV, a smearing of 0.15 eV, steps of 10 fs and a loose convergence of the electrons. It then relaxed the atoms and the volume at 0 K, with its usual datasets. One cell's values scatter about the glass's. The load was chosen to bring six trial glasses near their measured densities when a learned potential cooled them. So fast a quench leaves more disorder than a real glass has, and the composition may really crystallise or unmix. The DFT code calculated the cells in r²SCAN+rVV10 at Γ, without spin. A cell counts as relaxed if no force is over 0.15 eV/Å. A learned potential proposes how the ions follow a strain or a field, and directions in which it slides are pinned. That can leave one cell's modulus a fifth too high. The moduli are Voigt's averages, an upper bound. Neighbours are counted within 0.4 Å of the sum of their covalent radii but not across four-membered rings, and their means are over the atoms. The mean bond length averages each kind of bond's median. The formation energy is from the elements' crystals, in the same build and at the same cutoff but on their own k-meshes, with no correction. The electrons' responses are plain r²SCAN's. ε∞ and the Born charges are by perturbation theory, on a shifted 2×2×2 mesh. The spectrum is the DFT code's, of independent electrons on a 2×2×2 mesh, with the empty bands raised by HSE06's shift. Tauc's line is fitted where α is 100,000 to 400,000 per cm. The index is at 1550 nm, from that spectrum alone. The index leaves out the defects' absorption, below the Tauc gap or under 0.25 eV in r²SCAN. From that cut up to the foot of the range of Tauc's fit, or to 0.2 eV above the cut if that is higher, ε₂ is capped by a curve of Tauc's form, (1 − cut/E)², which is scaled to meet the spectrum there, so that ε₂ falls to zero with no step. That shape is a choice. The cut, and the share of ε₂ that the cap keeps, are the whole glass's. A nearly gapless cell's index can be a fifth from the others'. In plain r²SCAN this cell's gap is 0.74 eV at Γ, but 0.49 eV on the spectrum's mesh, so a gap at Γ overstates its band gap.", "check_against_measurements": "None of these values has been checked against measurements.", "atoms_in_the_cell": {"Sb": 6, "Se": 24, "Te": 70}, "density_g_per_cm3": 5.377, "youngs_modulus_gpa": null, "mean_coordination": 2.16, "mean_bond_length_angstrom": 2.706, "formation_energy_ev_per_atom": 0.081, "static_dielectric_constant": 23.134, "refractive_index": 3.91, "tauc_gap_ev": 0.829, "bulk_modulus_gpa": null, "shear_modulus_gpa": null, "electronic_dielectric_constant": 13.823, "hse06_gap_between_levels_at_gamma_ev": 1.08, "failures": [], "structure_relaxed_by_dft": {"cubic_cell_side_angstrom": 15.283, "positions_angstrom": {"Sb": [[2.309, 8.418, 11.418], [4.351, 2.383, 10.16], [3.727, 14.274, 7.703], [9.509, 11.571, 10.673], [0.7, 6.125, 6.307], [7.747, 6.982, 11.039]], "Se": [[6.934, 11.648, 6.065], [1.643, 14.834, 9.194], [2.426, 14.521, 5.382], [3.111, 11.667, 7.493], [2.83, 12.5, 1.69], [15.124, 7.504, 15.251], [9.101, 4.977, 12.159], [5.803, 14.216, 3.556], [12.346, 1.093, 1.529], [8.678, 0.945, 2.819], [0.806, 11.774, 7.181], [6.495, 1.004, 9.401], [13.805, 7.687, 6.026], [1.682, 4.055, 10.292], [6.43, 1.999, 5.751], [13.845, 5.73, 8.826], [1.152, 5.631, 0.36], [14.483, 9.548, 4.772], [10.816, 13.851, 10.472], [3.132, 2.093, 7.833], [5.963, 0.277, 13.443], [10.741, 13.279, 6.634], [5.285, 6.156, 11.62], [7.413, 8.662, 14.471]], "Te": [[9.951, 0.681, 14.318], [3.571, 8.649, 13.956], [13.276, 13.345, 6.911], [6.927, 12.715, 9.707], [8.289, 15.078, 12.339], [1.715, 4.737, 12.998], [9.809, 14.961, 8.385], [2.92, 11.485, 4.007], [7.717, 5.98, 8.384], [4.796, 4.036, 7.405], [14.596, 8.307, 9.198], [2.609, 8.231, 6.145], [10.636, 7.321, 13.91], [11.027, 0.904, 3.751], [13.558, 5.268, 11.785], [11.201, 5.374, 2.711], [5.863, 10.654, 11.169], [2.192, 11.284, 10.98], [0.457, 12.622, 13.905], [3.28, 15.189, 11.139], [12.295, 11.126, 12.079], [8.323, 2.754, 9.322], [2.941, 5.762, 8.927], [11.947, 2.08, 7.361], [0.165, 1.623, 5.596], [11.867, 11.612, 2.915], [0.706, 5.722, 3.476], [11.012, 8.178, 10.217], [9.33, 6.379, 4.504], [8.695, 2.815, 6.501], [13.528, 3.616, 5.62], [8.71, 11.019, 4.31], [4.914, 5.755, 4.422], [0.891, 1.658, 2.158], [10.166, 8.81, 5.465], [2.15, 8.76, 3.45], [9.394, 4.365, 0.849], [1.501, 9.565, 0.226], [7.375, 8.68, 7.606], [7.363, 3.425, 13.205], [5.066, 9.087, 9.008], [4.953, 13.209, 13.639], [12.6, 5.437, 14.434], [3.583, 3.178, 14.277], [0.258, 13.134, 1.439], [4.011, 0.64, 3.96], [9.965, 13.724, 0.629], [2.906, 4.041, 3.508], [12.636, 12.791, 0.462], [6.967, 14.3, 5.878], [13.819, 14.358, 12.999], [15.089, 11.363, 9.683], [14.836, 8.185, 11.998], [4.486, 7.387, 2.22], [8.453, 11.05, 14.787], [13.702, 1.563, 9.426], [7.674, 3.303, 2.757], [6.087, 12.068, 0.546], [14.933, 1.714, 13.192], [11.032, 10.467, 8.515], [14.068, 14.684, 4.628], [6.52, 9.333, 3.158], [13.355, 9.326, 2.469], [8.071, 7.742, 1.521], [5.768, 5.544, 14.042], [12.317, 2.647, 11.516], [13.939, 3.09, 1.563], [1.858, 0.888, 14.801], [11.762, 9.818, 14.456], [11.183, 5.984, 8.605]]}}, "notes_on_the_results": {"why_null": "Values of youngs_modulus_gpa, bulk_modulus_gpa and shear_modulus_gpa that aren't known to be sound are left out."}, "run_times": ["melt and quench on a learned NEP in LAMMPS, and an anneal on PET-MAD-S 1.6, of which only 4 hot melts are used here, 6 runs (100 atoms): 796 to 943 s each on 4 vCPUs (AMD EPYC, Intel Xeon).", "r²SCAN+rVV10 dynamics in the DFT code, for one of a quench's four stages, 16 runs (100 atoms): 182 to 302 s each on one H100.", "r²SCAN+rVV10 relaxation, 4 runs (100 atoms): 689 to 1,919 s each on 8 vCPUs (Intel Xeon).", "r²SCAN optical spectrum and HSE06 levels in the DFT code, 4 runs (100 atoms): 144 to 471 s each on 16 vCPUs (AMD EPYC, Intel Xeon).", "r²SCAN+rVV10 elastic constants in the DFT code, with the ions' moves proposed by the learned potential PET-MAD-S 1.6, 4 runs (100 atoms): 221 to 1,016 s each on 16 vCPUs (AMD EPYC, Intel Xeon).", "r²SCAN response to a field in the DFT code, 3 runs (100 atoms): 25 to 36 s each on one H100.", "r²SCAN+rVV10 force constants in the DFT code, along moves proposed by the learned potential PET-MAD-S 1.6, 3 runs (100 atoms): 164 to 197 s each on 16 vCPUs (AMD EPYC)."]}